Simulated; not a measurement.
{"material": "ScSi on 6H-SiC(000-1)", "family": "contacts to silicon carbide", "design": {"semiconductor": "6H-SiC", "face": "(000-1)", "contact": "ScSi"}, "name": "ScSi on 6H-SiC(000-1)", "semiconductor": "6H-SiC", "semiconductor_face": "(000-1)", "contact": "ScSi", "contact_structure": "CrB type", "contact_space_group": "Cmcm", "spin": "none, so any magnetic order is left out", "terminating_element": null, "segregated_element": null, "method": "Periodic cells of alternating semiconductor and contact, each with two interfaces and its own orientation of the contact, which takes the strain. The learned potential PET-MAD chose each cell's endings and arrangement. Our DFT code then relaxed all but the semiconductor's middle in r²SCAN (PAW, 480 eV). A barrier joins r²SCAN's Fermi level to the bulk's HSE06 band edges through the electrostatic potential in that middle, with spin–orbit coupling in the valence edge. It is the named face's, and the interface energy is the mean of that face's and the opposite one's. The interface energy is against the bulk semiconductor and the strained contact, whose strain energy is the learned potential's, at the chemical potentials given, which are in the middle of any range that is left free, and against the pure element for any added atoms. That with no reservoir has each cell at the potentials that favour it least, of those that the two crystals allow. A relaxation has settled once its forces are under 0.12 eV/Å and the next step promises under 0.03 eV, or once they are under 0.35 eV/Å and two steps have gained under 0.03 eV.", "check_against_measurements": {"summary": "This method failed its comparison with measurements on such contacts. Against 8 published barriers of cleanly laid or reacted contacts on bare 6H-SiC, it was 0.39 eV off (root mean square), and 0.18 eV too high on average. Seven more, on oxygen-covered 3C-SiC, were 0.71 eV too low. Over all 15, the difference between two contacts was 0.51 eV off, which is worse than the 0.41 eV of predicting none, and had the right sign in only 12 of 23 pairs that differ by 0.2 eV or more. Most compounds, and interface energies, are unchecked. The calculated gaps are 0.11 to 0.14 eV under the measured ones in Hara's thesis (Kyoto University). So these values are this method's, and aren't known to be a real contact's.", "properties": {}}, "notes": ["on this polar face the barrier is rough, as the potential's slope in the semiconductor's middle is followed in a straight line to the face", "every interface is clean and at 0 K; the search lets the outer 3 to 4 Å of each crystal mix, which for a reactive metal can take up most or all of the contact, as that may be only 11 Å thick", "the search is short and can miss the lowest arrangement, and the barriers have no image lowering or band bending", "the k-mesh is shifted to leave out the zone's centre, so states at a band's very edge aren't sampled; a negative barrier means that the Fermi level lies in the band, and its size is rough", "VASP supplied the band edges' small steps from the k-mesh to the true extrema, and the spin–orbit shift", "the search could add or remove outer atoms, so the element that meets the contact needn't be the one that usually ends this face"], "electron_barrier_eV": 1.6, "hole_barrier_eV": 1.31, "hse06_band_gap_eV": 2.91, "interface_energy_J_per_m2": 1.98, "interface_energy_with_no_reservoir_J_per_m2": 2.04, "values_are": "means over the cells", "cells_without_a_result": 0, "barrier_standard_error_eV": 0.23, "barrier_standard_error_is": "from these cells' scatter", "chemical_potentials_against_the_elements_eV": {"Si": -0.36, "C": -0.36, "Sc": -1.42}, "cells": [{"contact_face": "(010)", "contact_strains_percent": [2.0, -3.8], "area_angstrom2": 57.4, "formula": "C58Sc28Si84", "electron_barrier_eV": 1.98, "hole_barrier_eV": 0.93, "interface_energy_J_per_m2": 2.01, "rough_electron_barrier_at_the_opposite_face_eV": 0.78, "k_mesh": [4, 4, 1], "largest_force_eV_per_angstrom": 0.064, "relaxation_settled": true, "thickest_mixed_layer_angstrom": 0.0, "contact_atoms": 56, "contact_atoms_over_3.6_angstrom_from_the_semiconductors": 40, "structure_from_the_learned_potential": {"lattice_angstrom": [[6.153, 5.329, 0.0], [-7.692, 2.664, 0.0], [-2.485, 1.876, 38.295]], "species": ["Sc", "Sc", "Sc", "Sc", "Sc", "Sc", "Sc", "Sc", "Si", "Si", "Si", "Si", "C", "C", "Si", "Si", "Si", "Si", "Si", "Si", "Si", "C", "C", "C", "C", "C", "C", "C", "Si", "Si", "Si", "Si", "Si", "Si", "Si", "C", "C", "C", "C", "C", "C", "C", "Si", "Si", "Si", "Si", "Si", "Si", "Si", "C", "C", "C", "C", "C", "C", "C", "Si", "Si", "Si", "Si", "Si", "Si", "Si", "C", "C", "C", "C", "C", "C", "C", "Si", "Si", "Si", "Si", "Si", "Si", "Si", "C", "C", "C", "C", "C", "C", "C", "Si", "Si", "Si", "Si", "Si", "Si", "Si", "C", "C", "C", "C", "C", "C", "C", "Si", "Si", "Si", "Si", "Si", "Si", "Si", "C", "C", "C", "C", "C", "C", "C", "Si", "Si", "Si", "Si", "Si", "Si", "Si", "C", "C", "C", "C", "C", "C", "C", "Sc", "Sc", "Sc", "Sc", "Si", "Si", "Si", "Si", "Si", "Si", "Si", "Si", "Sc", "Sc", "Sc", "Sc", "Sc", "Sc", "Sc", "Sc", "Si", "Si", "Si", "Si", "Si", "Si", "Si", "Si", "Sc", "Sc", "Sc", "Sc", "Sc", "Sc", "Sc", "Sc", "Si", "Si", "Si", "Si", "Si", "Si", "Si", "Si"], "cartesian_positions_angstrom": [[2.311, 2.288, -13.181], [-0.389, 6.942, -13.019], [3.473, 5.625, -13.009], [-1.536, 3.622, -12.959], [-0.263, 1.328, -10.896], [-2.827, 5.887, -10.818], [-4.051, 2.54, -10.668], [0.977, 4.697, -10.734], [2.308, 2.279, -10.593], [-0.464, 7.052, -10.175], [3.544, 5.516, -10.182], [-1.512, 3.603, -10.108], [-6.103, 3.479, -9.675], [2.911, 3.794, -9.662], [-1.483, 6.274, -7.927], [-3.009, 3.576, -7.922], [-0.064, 3.542, -7.906], [-6.15, 3.57, -7.857], [3.034, 3.592, -7.852], [1.554, 6.22, -7.927], [-1.586, 0.861, -7.877], [-3.063, 5.366, -7.324], [-4.588, 2.679, -7.292], [0.007, 5.328, -7.27], [1.511, 2.675, -7.261], [-0.005, 0.025, -7.241], [-1.551, 2.64, -7.218], [3.053, 5.336, -7.187], [-4.6, 2.663, -5.363], [-3.066, 5.334, -5.376], [-1.538, 2.656, -5.33], [0.005, 5.328, -5.355], [-0.006, 0.002, -5.345], [1.528, 2.668, -5.355], [3.071, 5.335, -5.319], [-6.148, 3.55, -4.738], [3.079, 3.546, -4.733], [-3.074, 3.56, -4.733], [-1.536, 6.216, -4.734], [-1.538, 0.886, -4.706], [-0.002, 3.555, -4.721], [1.532, 6.223, -4.719], [-6.153, 3.553, -2.831], [3.077, 3.553, -2.831], [-3.077, 3.553, -2.831], [-1.538, 6.217, -2.831], [-1.538, 0.888, -2.831], [0.0, 3.553, -2.831], [1.538, 6.217, -2.831], [0.0, 1.776, -2.204], [1.538, 4.441, -2.204], [-4.615, 4.441, -2.204], [4.615, 4.441, -2.204], [-3.077, 1.776, -2.204], [-1.538, 4.441, -2.204], [0.0, 7.105, -2.204], [0.0, 1.776, -0.317], [1.538, 4.441, -0.317], [-4.615, 4.441, -0.317], [4.615, 4.441, -0.317], [-3.077, 1.776, -0.317], [-1.538, 4.441, -0.317], [0.0, 7.105, -0.317], [-4.615, 2.664, 0.307], [-3.077, 5.329, 0.307], [-1.538, 2.664, 0.307], [0.0, 5.329, 0.307], [0.0, 0.0, 0.307], [1.538, 2.664, 0.307], [3.077, 5.329, 0.307], [-4.615, 2.664, 2.2], [-3.077, 5.329, 2.2], [-1.538, 2.664, 2.2], [0.0, 5.329, 2.2], [0.0, 0.0, 2.2], [1.538, 2.664, 2.2], [3.077, 5.329, 2.2], [0.0, 1.776, 2.831], [1.538, 4.441, 2.831], [-4.615, 4.441, 2.831], [4.615, 4.441, 2.831], [-3.077, 1.776, 2.831], [-1.538, 4.441, 2.831], [0.0, 7.105, 2.831], [-0.001, 1.772, 4.724], [1.539, 4.436, 4.725], [-4.616, 4.441, 4.727], [4.612, 4.44, 4.724], [-3.075, 1.773, 4.725], [-1.537, 4.44, 4.724], [0.002, 7.106, 4.726], [-6.155, 3.555, 5.351], [3.076, 3.551, 5.356], [-3.075, 3.551, 5.342], [-1.54, 6.22, 5.34], [-1.539, 0.883, 5.353], [-0.0, 3.546, 5.345], [1.541, 6.21, 5.346], [-1.544, 6.227, 7.233], [-3.077, 3.549, 7.237], [-0.0, 3.539, 7.241], [1.54, 6.204, 7.242], [-6.155, 3.563, 7.253], [-1.536, 0.875, 7.256], [3.08, 3.551, 7.262], [-0.018, 5.32, 7.817], [-4.618, 2.655, 7.825], [-1.544, 2.652, 7.847], [-3.066, 5.324, 7.849], [0.008, 0.003, 7.87], [1.542, 2.677, 7.88], [3.082, 5.323, 7.885], [-0.063, 5.298, 9.705], [-4.632, 2.604, 9.727], [-1.59, 2.653, 9.754], [-3.038, 5.302, 9.771], [-7.632, 2.701, 9.808], [3.044, 5.34, 9.822], [1.547, 2.712, 9.827], [1.464, 6.174, 10.338], [-3.116, 3.517, 10.366], [-6.093, 3.596, 10.382], [-0.051, 3.559, 10.4], [-1.526, 6.25, 10.425], [3.143, 3.535, 10.434], [-1.514, 0.887, 10.448], [4.541, 4.478, 12.036], [-4.569, 4.035, 12.064], [0.371, 5.802, 12.284], [-0.677, 2.424, 12.306], [-3.242, 1.479, 13.234], [-2.075, 4.795, 13.259], [1.794, 3.527, 13.282], [-7.001, 2.828, 13.275], [-1.509, 6.49, 14.795], [-2.671, 3.148, 14.8], [1.163, 1.854, 14.811], [2.31, 5.189, 14.834], [-4.008, 5.51, 15.286], [-5.16, 2.185, 15.294], [-1.327, 0.824, 15.3], [-0.177, 4.162, 15.324], [-1.518, 6.494, 17.546], [2.329, 5.162, 17.555], [1.176, 1.83, 17.551], [-2.673, 3.164, 17.545], [-1.324, 0.832, 18.115], [-5.173, 2.163, 18.117], [-0.172, 4.161, 18.121], [-4.018, 5.494, 18.114], [4.251, 4.496, 19.719], [0.403, 5.827, 19.722], [-0.75, 2.496, 19.721], [-4.596, 3.828, 19.718], [-3.25, 1.497, 20.318], [-7.095, 2.83, 20.328], [-2.098, 4.83, 20.317], [1.752, 3.494, 20.323], [4.251, 4.499, 22.484], [0.406, 5.832, 22.476], [-0.75, 2.493, 22.474], [-4.597, 3.826, 22.483], [-3.252, 1.492, 23.067], [-7.094, 2.832, 23.1], [-2.107, 4.846, 23.07], [1.763, 3.48, 23.085], [2.333, 5.163, 24.679], [-1.523, 6.502, 24.712], [-2.682, 3.163, 24.65], [1.173, 1.822, 24.729]]}, "structure_relaxed_in_r2scan": {"lattice_angstrom": [[6.153, 5.329, 0.0], [-7.692, 2.664, 0.0], [-2.475, 1.87, 38.295]], "species": ["Sc", "Sc", "Sc", "Sc", "Sc", "Sc", "Sc", "Sc", "Si", "Si", "Si", "Si", "C", "C", "Si", "Si", "Si", "Si", "Si", "Si", "Si", "C", "C", "C", "C", "C", "C", "C", "Si", "Si", "Si", "Si", "Si", "Si", "Si", "C", "C", "C", "C", "C", "C", "C", "Si", "Si", "Si", "Si", "Si", "Si", "Si", "C", "C", "C", "C", "C", "C", "C", "Si", "Si", "Si", "Si", "Si", "Si", "Si", "C", "C", "C", "C", "C", "C", "C", "Si", "Si", "Si", "Si", "Si", "Si", "Si", "C", "C", "C", "C", "C", "C", "C", "Si", "Si", "Si", "Si", "Si", "Si", "Si", "C", "C", "C", "C", "C", "C", "C", "Si", "Si", "Si", "Si", "Si", "Si", "Si", "C", "C", "C", "C", "C", "C", "C", "Si", "Si", "Si", "Si", "Si", "Si", "Si", "C", "C", "C", "C", "C", "C", "C", "Sc", "Sc", "Sc", "Sc", "Si", "Si", "Si", "Si", "Si", "Si", "Si", "Si", "Sc", "Sc", "Sc", "Sc", "Sc", "Sc", "Sc", "Sc", "Si", "Si", "Si", "Si", "Si", "Si", "Si", "Si", "Sc", "Sc", "Sc", "Sc", "Sc", "Sc", "Sc", "Sc", "Si", "Si", "Si", "Si", "Si", "Si", "Si", "Si"], "cartesian_positions_angstrom": [[2.303, 2.289, -13.185], [-0.391, 6.945, -13.013], [3.457, 5.629, -13.01], [-1.548, 3.623, -12.967], [-0.266, 1.322, -10.888], [-2.844, 5.913, -10.823], [-4.079, 2.521, -10.648], [0.985, 4.712, -10.697], [2.295, 2.279, -10.6], [-0.479, 7.057, -10.172], [3.535, 5.523, -10.162], [-1.539, 3.62, -10.16], [-6.112, 3.487, -9.679], [2.905, 3.783, -9.674], [-1.478, 6.269, -7.918], [-3.014, 3.553, -7.925], [-0.051, 3.555, -7.903], [-6.148, 3.57, -7.848], [3.042, 3.585, -7.852], [1.554, 6.217, -7.935], [-1.577, 0.858, -7.872], [-3.058, 5.352, -7.332], [-4.592, 2.675, -7.279], [0.006, 5.331, -7.262], [1.516, 2.677, -7.256], [-0.003, 0.02, -7.243], [-1.54, 2.634, -7.23], [3.06, 5.331, -7.191], [-4.6, 2.663, -5.362], [-3.066, 5.333, -5.379], [-1.536, 2.654, -5.337], [0.005, 5.329, -5.355], [-0.005, 0.001, -5.346], [1.529, 2.668, -5.354], [3.073, 5.332, -5.325], [-6.149, 3.551, -4.735], [3.08, 3.545, -4.733], [-3.071, 3.558, -4.736], [-1.537, 6.216, -4.734], [-1.538, 0.885, -4.709], [-0.002, 3.555, -4.723], [1.536, 6.222, -4.72], [-6.153, 3.553, -2.831], [3.077, 3.553, -2.831], [-3.077, 3.553, -2.831], [-1.538, 6.217, -2.831], [-1.538, 0.888, -2.831], [0.0, 3.553, -2.831], [1.538, 6.217, -2.831], [0.0, 1.776, -2.204], [1.538, 4.441, -2.204], [-4.615, 4.441, -2.204], [4.615, 4.441, -2.204], [-3.077, 1.776, -2.204], [-1.538, 4.441, -2.204], [0.0, 7.105, -2.204], [0.0, 1.776, -0.317], [1.538, 4.441, -0.317], [-4.615, 4.441, -0.317], [4.615, 4.441, -0.317], [-3.077, 1.776, -0.317], [-1.538, 4.441, -0.317], [0.0, 7.105, -0.317], [-4.615, 2.664, 0.307], [-3.077, 5.329, 0.307], [-1.538, 2.664, 0.307], [0.0, 5.329, 0.307], [0.0, 0.0, 0.307], [1.538, 2.664, 0.307], [3.077, 5.329, 0.307], [-4.615, 2.664, 2.2], [-3.077, 5.329, 2.2], [-1.538, 2.664, 2.2], [0.0, 5.329, 2.2], [0.0, 0.0, 2.2], [1.538, 2.664, 2.2], [3.077, 5.329, 2.2], [0.0, 1.776, 2.831], [1.538, 4.441, 2.831], [-4.615, 4.441, 2.831], [4.615, 4.441, 2.831], [-3.077, 1.776, 2.831], [-1.538, 4.441, 2.831], [0.0, 7.105, 2.831], [0.001, 1.774, 4.722], [1.542, 4.438, 4.723], [-4.614, 4.444, 4.725], [4.615, 4.442, 4.721], [-3.073, 1.776, 4.723], [-1.536, 4.443, 4.721], [0.003, 7.109, 4.724], [-6.152, 3.557, 5.348], [3.081, 3.554, 5.352], [-3.074, 3.554, 5.34], [-1.538, 6.223, 5.336], [-1.537, 0.885, 5.348], [0.002, 3.549, 5.337], [1.543, 6.214, 5.343], [-1.54, 6.23, 7.223], [-3.072, 3.554, 7.228], [0.004, 3.545, 7.225], [1.545, 6.212, 7.233], [-6.151, 3.567, 7.246], [-1.532, 0.879, 7.244], [3.084, 3.556, 7.253], [-0.014, 5.327, 7.809], [-4.613, 2.666, 7.83], [-1.538, 2.657, 7.839], [-3.06, 5.329, 7.854], [0.011, 0.005, 7.868], [1.545, 2.684, 7.869], [3.087, 5.328, 7.88], [-0.043, 5.301, 9.677], [-4.62, 2.601, 9.725], [-1.579, 2.663, 9.722], [-3.029, 5.301, 9.764], [-7.634, 2.7, 9.789], [3.045, 5.344, 9.797], [1.543, 2.709, 9.796], [1.479, 6.174, 10.336], [-3.096, 3.516, 10.369], [-6.104, 3.597, 10.372], [-0.04, 3.569, 10.391], [-1.513, 6.249, 10.433], [3.14, 3.528, 10.426], [-1.51, 0.894, 10.442], [4.514, 4.479, 11.975], [-4.61, 4.075, 11.997], [0.319, 5.786, 12.222], [-0.72, 2.406, 12.237], [-3.267, 1.498, 13.279], [-2.112, 4.785, 13.292], [1.76, 3.511, 13.32], [-7.024, 2.827, 13.296], [-1.509, 6.483, 14.832], [-2.674, 3.142, 14.867], [1.165, 1.838, 14.853], [2.317, 5.177, 14.86], [-4.011, 5.497, 15.306], [-5.169, 2.174, 15.311], [-1.326, 0.817, 15.317], [-0.188, 4.155, 15.335], [-1.52, 6.487, 17.584], [2.325, 5.157, 17.59], [1.172, 1.826, 17.588], [-2.675, 3.155, 17.593], [-1.326, 0.825, 18.119], [-5.175, 2.158, 18.118], [-0.172, 4.156, 18.123], [-4.021, 5.49, 18.118], [4.25, 4.491, 19.746], [0.399, 5.824, 19.746], [-0.749, 2.491, 19.748], [-4.601, 3.824, 19.744], [-3.251, 1.493, 20.314], [-7.098, 2.825, 20.32], [-2.099, 4.826, 20.315], [1.75, 3.49, 20.32], [4.252, 4.5, 22.509], [0.404, 5.828, 22.504], [-0.754, 2.49, 22.504], [-4.598, 3.824, 22.51], [-3.251, 1.491, 23.071], [-7.096, 2.829, 23.114], [-2.109, 4.849, 23.084], [1.761, 3.475, 23.097], [2.334, 5.169, 24.697], [-1.522, 6.498, 24.736], [-2.683, 3.156, 24.669], [1.174, 1.82, 24.745]]}}, {"contact_face": "(111)", "contact_strains_percent": [4.0, -0.7], "area_angstrom2": 57.4, "formula": "C63Sc20Si83", "electron_barrier_eV": 1.93, "hole_barrier_eV": 0.98, "interface_energy_J_per_m2": 1.97, "rough_electron_barrier_at_the_opposite_face_eV": 0.68, "k_mesh": [6, 4, 1], "largest_force_eV_per_angstrom": 0.075, "relaxation_settled": true, "thickest_mixed_layer_angstrom": 0.0, "contact_atoms": 40, "contact_atoms_over_3.6_angstrom_from_the_semiconductors": 24, "structure_from_the_learned_potential": {"lattice_angstrom": [[4.615, 2.664, 0.0], [-7.692, 7.993, 0.0], [3.495, -3.889, 35.738]], "species": ["Sc", "Sc", "Sc", "Sc", "Si", "Si", "Si", "Sc", "Si", "Sc", "Sc", "Sc", "Si", "Si", "Si", "Si", "Si", "Si", "Si", "Si", "Si", "C", "C", "C", "C", "C", "C", "C", "Si", "Si", "Si", "Si", "Si", "Si", "Si", "C", "C", "C", "C", "C", "C", "C", "Si", "Si", "Si", "Si", "Si", "Si", "Si", "C", "C", "C", "C", "C", "C", "C", "Si", "Si", "Si", "Si", "Si", "Si", "Si", "C", "C", "C", "C", "C", "C", "C", "Si", "Si", "Si", "Si", "Si", "Si", "Si", "C", "C", "C", "C", "C", "C", "C", "Si", "Si", "Si", "Si", "Si", "Si", "Si", "C", "C", "C", "C", "C", "C", "C", "Si", "Si", "Si", "Si", "Si", "Si", "Si", "C", "C", "C", "C", "C", "C", "C", "Si", "Si", "Si", "Si", "Si", "Si", "Si", "C", "C", "C", "C", "C", "C", "C", "Si", "Si", "Si", "Si", "Si", "Si", "Si", "C", "C", "C", "C", "C", "C", "C", "Si", "Si", "Sc", "Si", "Sc", "Sc", "Sc", "Si", "Si", "Si", "Sc", "Sc", "Sc", "Si", "Si", "Sc", "Si", "Si", "Sc", "Sc", "Sc", "Sc", "Si", "Si", "Si", "Si"], "cartesian_positions_angstrom": [[-2.824, 6.139, -15.703], [3.37, 3.494, -15.612], [-5.613, 8.362, -15.143], [0.53, 5.684, -15.158], [-0.851, 8.167, -15.004], [0.736, 2.882, -14.995], [-1.607, 6.664, -13.269], [-1.428, 3.894, -13.206], [0.071, 1.407, -13.003], [-2.922, 9.118, -12.928], [2.09, 3.36, -12.66], [-4.244, 5.961, -12.61], [-5.472, 8.411, -12.514], [0.566, 5.79, -12.409], [-3.0, 7.116, -10.46], [-4.66, 9.74, -10.418], [-6.112, 7.154, -10.417], [-0.013, 1.798, -10.426], [-1.565, 4.439, -10.421], [0.054, 6.994, -10.324], [1.458, 4.53, -10.304], [-4.573, 6.196, -9.883], [3.037, 3.561, -9.867], [-3.062, 8.905, -9.865], [1.506, 0.904, -9.73], [-0.031, 3.551, -9.738], [-1.53, 6.212, -9.748], [-3.039, 3.566, -9.61], [-3.071, 8.891, -7.913], [-4.597, 6.21, -7.914], [3.063, 3.558, -7.894], [1.522, 0.899, -7.858], [-1.536, 6.214, -7.861], [-0.01, 3.549, -7.849], [-3.066, 3.554, -7.78], [-4.609, 7.991, -7.302], [-1.533, 8.008, -7.289], [4.598, 2.663, -7.276], [1.54, 2.67, -7.251], [-3.079, 5.345, -7.231], [-1.528, 2.646, -7.223], [-0.008, 5.324, -7.225], [-4.61, 7.992, -5.37], [-3.078, 5.341, -5.339], [-1.534, 8.001, -5.366], [-1.531, 2.656, -5.332], [-0.004, 5.329, -5.335], [-0.005, -0.004, -5.359], [1.542, 2.667, -5.348], [1.539, 0.884, -4.738], [-4.619, 6.223, -4.727], [-3.076, 8.879, -4.736], [-3.073, 3.555, -4.722], [-1.539, 6.227, -4.722], [3.079, 3.546, -4.717], [0.004, 3.551, -4.715], [1.538, 0.888, -2.831], [-4.615, 6.217, -2.831], [-3.077, 8.882, -2.831], [-3.077, 3.553, -2.831], [-1.538, 6.217, -2.831], [3.077, 3.553, -2.831], [0.0, 3.553, -2.831], [0.0, 1.776, -2.204], [-6.153, 7.105, -2.204], [-4.615, 9.77, -2.204], [0.0, 7.105, -2.204], [-3.077, 7.105, -2.204], [1.538, 4.441, -2.204], [-1.538, 4.441, -2.204], [0.0, 1.776, -0.317], [-6.153, 7.105, -0.317], [-4.615, 9.77, -0.317], [0.0, 7.105, -0.317], [-3.077, 7.105, -0.317], [1.538, 4.441, -0.317], [-1.538, 4.441, -0.317], [-4.615, 7.993, 0.307], [-3.077, 5.329, 0.307], [-1.538, 7.993, 0.307], [-1.538, 2.664, 0.307], [0.0, 5.329, 0.307], [0.0, 0.0, 0.307], [1.538, 2.664, 0.307], [-4.615, 7.993, 2.2], [-3.077, 5.329, 2.2], [-1.538, 7.993, 2.2], [-1.538, 2.664, 2.2], [0.0, 5.329, 2.2], [0.0, 0.0, 2.2], [1.538, 2.664, 2.2], [0.0, 1.776, 2.831], [-6.153, 7.105, 2.831], [-4.615, 9.77, 2.831], [0.0, 7.105, 2.831], [-3.077, 7.105, 2.831], [1.538, 4.441, 2.831], [-1.538, 4.441, 2.831], [-0.001, 1.777, 4.723], [-6.153, 7.104, 4.721], [-4.613, 9.766, 4.72], [-0.001, 7.101, 4.722], [-3.075, 7.102, 4.722], [1.537, 4.44, 4.722], [-1.54, 4.438, 4.727], [1.538, 0.892, 5.345], [-4.615, 6.214, 5.337], [-3.076, 8.88, 5.346], [-3.08, 3.547, 5.353], [-1.537, 6.211, 5.349], [3.074, 3.549, 5.346], [0.003, 3.552, 5.355], [3.081, 3.551, 7.234], [1.543, 0.89, 7.236], [-4.62, 6.208, 7.229], [-3.077, 8.87, 7.243], [0.005, 3.561, 7.252], [-1.54, 6.209, 7.249], [-3.09, 3.547, 7.255], [-1.53, 2.659, 7.841], [0.004, 0.005, 7.842], [-4.626, 7.984, 7.844], [-3.084, 5.326, 7.846], [-1.535, 7.985, 7.846], [1.545, 2.669, 7.894], [-0.011, 5.321, 7.9], [-1.519, 2.673, 9.726], [-3.048, 10.625, 9.735], [-4.602, 7.95, 9.756], [-3.131, 5.312, 9.754], [-1.537, 8.017, 9.764], [1.52, 2.653, 9.802], [0.028, 5.322, 9.845], [-3.083, 8.871, 10.293], [-3.045, 3.545, 10.353], [-1.582, 6.208, 10.366], [-6.132, 8.866, 10.403], [3.11, 3.555, 10.404], [-4.625, 6.204, 10.409], [-0.013, 3.54, 10.481], [-1.966, 6.609, 12.186], [-0.934, 1.174, 12.226], [-1.911, 3.898, 12.239], [-6.303, 8.48, 12.382], [-3.532, 9.062, 12.409], [1.106, 3.327, 12.662], [-4.792, 6.049, 12.713], [0.032, 5.852, 13.195], [-2.317, 9.597, 14.774], [-0.779, 4.286, 14.802], [-0.629, 1.42, 14.843], [-2.138, 6.8, 14.905], [-4.988, 8.94, 15.344], [1.366, 3.467, 15.552], [-4.772, 6.164, 15.574], [-3.384, 3.65, 15.524], [0.612, 1.967, 17.29], [-0.903, 7.306, 17.351], [-2.262, 9.807, 17.469], [-0.715, 4.485, 17.534], [2.596, 4.044, 17.99], [-3.544, 6.698, 18.017], [-4.896, 9.218, 18.126], [-3.354, 3.891, 18.222], [-5.658, 7.728, 19.867], [0.498, 5.078, 19.964]]}, "structure_relaxed_in_r2scan": {"lattice_angstrom": [[4.615, 2.664, 0.0], [-7.692, 7.993, 0.0], [3.521, -3.858, 35.741]], "species": ["Sc", "Sc", "Sc", "Sc", "Si", "Si", "Si", "Sc", "Si", "Sc", "Sc", "Sc", "Si", "Si", "Si", "Si", "Si", "Si", "Si", "Si", "Si", "C", "C", "C", "C", "C", "C", "C", "Si", "Si", "Si", "Si", "Si", "Si", "Si", "C", "C", "C", "C", "C", "C", "C", "Si", "Si", "Si", "Si", "Si", "Si", "Si", "C", "C", "C", "C", "C", "C", "C", "Si", "Si", "Si", "Si", "Si", "Si", "Si", "C", "C", "C", "C", "C", "C", "C", "Si", "Si", "Si", "Si", "Si", "Si", "Si", "C", "C", "C", "C", "C", "C", "C", "Si", "Si", "Si", "Si", "Si", "Si", "Si", "C", "C", "C", "C", "C", "C", "C", "Si", "Si", "Si", "Si", "Si", "Si", "Si", "C", "C", "C", "C", "C", "C", "C", "Si", "Si", "Si", "Si", "Si", "Si", "Si", "C", "C", "C", "C", "C", "C", "C", "Si", "Si", "Si", "Si", "Si", "Si", "Si", "C", "C", "C", "C", "C", "C", "C", "Si", "Si", "Sc", "Si", "Sc", "Sc", "Sc", "Si", "Si", "Si", "Sc", "Sc", "Sc", "Si", "Si", "Sc", "Si", "Si", "Sc", "Sc", "Sc", "Sc", "Si", "Si", "Si", "Si"], "cartesian_positions_angstrom": [[-2.82, 6.096, -15.707], [3.361, 3.429, -15.639], [-5.634, 8.271, -15.154], [0.482, 5.617, -15.144], [-0.86, 8.11, -15.005], [0.737, 2.821, -15.012], [-1.651, 6.627, -13.277], [-1.458, 3.857, -13.198], [0.021, 1.346, -12.995], [-2.935, 9.073, -12.954], [1.984, 3.37, -12.71], [-4.284, 5.938, -12.6], [-5.481, 8.416, -12.548], [0.518, 5.753, -12.443], [-2.997, 7.139, -10.468], [-4.646, 9.768, -10.428], [-6.113, 7.168, -10.432], [-0.011, 1.809, -10.406], [-1.562, 4.45, -10.455], [0.048, 6.99, -10.328], [1.496, 4.536, -10.314], [-4.576, 6.204, -9.897], [3.066, 3.57, -9.812], [-3.058, 8.921, -9.85], [1.521, 0.916, -9.73], [-0.012, 3.564, -9.744], [-1.534, 6.224, -9.742], [-3.042, 3.579, -9.615], [-3.063, 8.9, -7.908], [-4.594, 6.215, -7.92], [3.072, 3.562, -7.873], [1.53, 0.906, -7.856], [-1.535, 6.22, -7.868], [-0.005, 3.558, -7.856], [-3.063, 3.562, -7.792], [-4.603, 7.997, -7.3], [-1.528, 8.013, -7.285], [4.611, 2.668, -7.261], [1.542, 2.676, -7.242], [-3.076, 5.352, -7.234], [-1.526, 2.658, -7.218], [-0.004, 5.332, -7.225], [-4.608, 7.994, -5.37], [-3.079, 5.343, -5.343], [-1.533, 8.004, -5.366], [-1.531, 2.661, -5.333], [-0.004, 5.33, -5.338], [-0.002, 0.001, -5.355], [1.542, 2.671, -5.346], [1.542, 0.888, -4.737], [-4.617, 6.225, -4.728], [-3.075, 8.883, -4.736], [-3.075, 3.559, -4.723], [-1.539, 6.229, -4.725], [3.08, 3.551, -4.717], [0.004, 3.555, -4.714], [1.538, 0.888, -2.831], [-4.615, 6.217, -2.831], [-3.077, 8.882, -2.831], [-3.077, 3.553, -2.831], [-1.538, 6.217, -2.831], [3.077, 3.553, -2.831], [0.0, 3.553, -2.831], [0.0, 1.776, -2.204], [-6.153, 7.105, -2.204], [-4.615, 9.77, -2.204], [0.0, 7.105, -2.204], [-3.077, 7.105, -2.204], [1.538, 4.441, -2.204], [-1.538, 4.441, -2.204], [0.0, 1.776, -0.317], [-6.153, 7.105, -0.317], [-4.615, 9.77, -0.317], [0.0, 7.105, -0.317], [-3.077, 7.105, -0.317], [1.538, 4.441, -0.317], [-1.538, 4.441, -0.317], [-4.615, 7.993, 0.307], [-3.077, 5.329, 0.307], [-1.538, 7.993, 0.307], [-1.538, 2.664, 0.307], [0.0, 5.329, 0.307], [0.0, 0.0, 0.307], [1.538, 2.664, 0.307], [-4.615, 7.993, 2.2], [-3.077, 5.329, 2.2], [-1.538, 7.993, 2.2], [-1.538, 2.664, 2.2], [0.0, 5.329, 2.2], [0.0, 0.0, 2.2], [1.538, 2.664, 2.2], [0.0, 1.776, 2.831], [-6.153, 7.105, 2.831], [-4.615, 9.77, 2.831], [0.0, 7.105, 2.831], [-3.077, 7.105, 2.831], [1.538, 4.441, 2.831], [-1.538, 4.441, 2.831], [0.001, 1.781, 4.726], [-6.151, 7.109, 4.723], [-4.612, 9.771, 4.723], [0.001, 7.106, 4.723], [-3.073, 7.107, 4.723], [1.539, 4.445, 4.724], [-1.538, 4.443, 4.728], [1.539, 0.897, 5.346], [-4.613, 6.221, 5.334], [-3.074, 8.885, 5.344], [-3.078, 3.552, 5.35], [-1.534, 6.217, 5.346], [3.075, 3.554, 5.347], [0.005, 3.557, 5.353], [3.084, 3.557, 7.238], [1.546, 0.898, 7.24], [-4.615, 6.22, 7.224], [-3.072, 8.88, 7.24], [0.008, 3.569, 7.25], [-1.535, 6.217, 7.245], [-3.084, 3.557, 7.25], [-1.526, 2.668, 7.843], [0.009, 0.012, 7.848], [-4.62, 7.996, 7.846], [-3.082, 5.336, 7.84], [-1.528, 7.996, 7.841], [1.547, 2.678, 7.892], [-0.003, 5.33, 7.895], [-1.52, 2.68, 9.723], [-3.045, 10.627, 9.737], [-4.597, 7.962, 9.754], [-3.118, 5.323, 9.742], [-1.529, 8.027, 9.747], [1.525, 2.661, 9.802], [0.026, 5.33, 9.833], [-3.071, 8.874, 10.306], [-3.049, 3.558, 10.354], [-1.572, 6.227, 10.34], [-6.133, 8.88, 10.408], [3.114, 3.566, 10.397], [-4.614, 6.214, 10.402], [-0.014, 3.549, 10.484], [-1.985, 6.574, 12.163], [-0.937, 1.121, 12.214], [-1.907, 3.846, 12.236], [-6.307, 8.464, 12.401], [-3.542, 9.013, 12.417], [1.087, 3.311, 12.646], [-4.804, 6.008, 12.689], [0.022, 5.811, 13.175], [-2.357, 9.562, 14.775], [-0.804, 4.259, 14.788], [-0.62, 1.434, 14.8], [-2.155, 6.803, 14.849], [-5.03, 8.944, 15.305], [1.369, 3.466, 15.541], [-4.771, 6.155, 15.547], [-3.428, 3.628, 15.51], [0.591, 1.95, 17.275], [-0.935, 7.285, 17.322], [-2.255, 9.787, 17.449], [-0.701, 4.466, 17.523], [2.57, 4.016, 17.978], [-3.575, 6.665, 18.026], [-4.917, 9.195, 18.117], [-3.358, 3.868, 18.205], [-5.682, 7.703, 19.868], [0.497, 5.048, 19.943]]}}, {"contact_face": "(111)", "contact_strains_percent": [5.2, -1.8], "area_angstrom2": 57.4, "formula": "C63Sc20Si82", "electron_barrier_eV": 1.54, "hole_barrier_eV": 1.37, "interface_energy_J_per_m2": 1.94, "rough_electron_barrier_at_the_opposite_face_eV": 1.05, "k_mesh": [6, 4, 1], "largest_force_eV_per_angstrom": 0.067, "relaxation_settled": true, "thickest_mixed_layer_angstrom": 0.0, "contact_atoms": 39, "contact_atoms_over_3.6_angstrom_from_the_semiconductors": 24, "structure_from_the_learned_potential": {"lattice_angstrom": [[4.615, 2.664, 0.0], [-7.692, 7.993, 0.0], [-4.101, 2.014, 35.55]], "species": ["Sc", "Sc", "Sc", "Sc", "Si", "Si", "Si", "Si", "Sc", "Sc", "Sc", "Si", "Sc", "Si", "Si", "Si", "Si", "Si", "Si", "Si", "Si", "C", "C", "C", "C", "C", "C", "C", "Si", "Si", "Si", "Si", "Si", "Si", "Si", "C", "C", "C", "C", "C", "C", "C", "Si", "Si", "Si", "Si", "Si", "Si", "Si", "C", "C", "C", "C", "C", "C", "C", "Si", "Si", "Si", "Si", "Si", "Si", "Si", "C", "C", "C", "C", "C", "C", "C", "Si", "Si", "Si", "Si", "Si", "Si", "Si", "C", "C", "C", "C", "C", "C", "C", "Si", "Si", "Si", "Si", "Si", "Si", "Si", "C", "C", "C", "C", "C", "C", "C", "Si", "Si", "Si", "Si", "Si", "Si", "Si", "C", "C", "C", "C", "C", "C", "C", "Si", "Si", "Si", "Si", "Si", "Si", "Si", "C", "C", "C", "C", "C", "C", "C", "Si", "Si", "Si", "Si", "Si", "Si", "Si", "C", "C", "C", "C", "C", "C", "C", "Sc", "Si", "Sc", "Sc", "Si", "Sc", "Si", "Si", "Si", "Sc", "Sc", "Si", "Si", "Sc", "Sc", "Si", "Si", "Sc", "Sc", "Sc", "Sc", "Si", "Si", "Si", "Si"], "cartesian_positions_angstrom": [[3.186, 1.833, -15.765], [-0.682, 5.81, -15.684], [-0.18, 2.363, -15.283], [-3.974, 6.398, -15.203], [-2.012, 8.306, -15.086], [1.763, 4.296, -15.056], [-3.634, 8.75, -13.328], [0.106, 4.596, -13.196], [-6.241, 7.95, -13.182], [-2.584, 3.856, -13.01], [2.643, 3.182, -12.726], [0.012, 2.277, -12.661], [-1.369, 7.025, -12.685], [-3.984, 6.398, -12.48], [-1.492, 4.48, -10.455], [-4.633, 9.696, -10.435], [1.525, 4.477, -10.425], [0.009, 1.797, -10.393], [-6.144, 7.048, -10.388], [0.054, 7.181, -10.365], [-3.138, 7.081, -10.312], [3.064, 3.536, -9.851], [-1.518, 6.252, -9.811], [-3.04, 3.584, -9.799], [-6.172, 8.846, -9.771], [0.009, 3.584, -9.768], [-3.096, 8.864, -9.762], [-4.636, 6.221, -9.625], [3.069, 3.54, -7.908], [-3.059, 3.562, -7.886], [0.004, 3.564, -7.881], [-1.529, 6.233, -7.88], [-6.159, 8.868, -7.871], [-3.086, 8.878, -7.859], [-4.621, 6.22, -7.789], [-1.533, 2.655, -7.278], [0.009, 5.342, -7.27], [1.537, 2.662, -7.272], [4.604, 2.664, -7.262], [-3.058, 5.329, -7.247], [-1.552, 7.991, -7.224], [-4.622, 8.005, -7.223], [-4.617, 8.001, -5.335], [-3.065, 5.325, -5.346], [-1.544, 7.99, -5.334], [-1.536, 2.661, -5.364], [0.005, 5.333, -5.358], [-0.005, 0.004, -5.354], [1.54, 2.666, -5.361], [1.533, 0.893, -4.722], [-4.612, 6.216, -4.722], [-3.078, 8.887, -4.715], [-3.072, 3.548, -4.726], [-1.533, 6.214, -4.716], [3.074, 3.554, -4.726], [0.0, 3.553, -4.734], [1.538, 0.888, -2.831], [-4.615, 6.217, -2.831], [-3.077, 8.882, -2.831], [-3.077, 3.553, -2.831], [-1.538, 6.217, -2.831], [3.077, 3.553, -2.831], [0.0, 3.553, -2.831], [0.0, 1.776, -2.204], [-6.153, 7.105, -2.204], [-4.615, 9.77, -2.204], [0.0, 7.105, -2.204], [-3.077, 7.105, -2.204], [1.538, 4.441, -2.204], [-1.538, 4.441, -2.204], [0.0, 1.776, -0.317], [-6.153, 7.105, -0.317], [-4.615, 9.77, -0.317], [0.0, 7.105, -0.317], [-3.077, 7.105, -0.317], [1.538, 4.441, -0.317], [-1.538, 4.441, -0.317], [-4.615, 7.993, 0.307], [-3.077, 5.329, 0.307], [-1.538, 7.993, 0.307], [-1.538, 2.664, 0.307], [0.0, 5.329, 0.307], [0.0, 0.0, 0.307], [1.538, 2.664, 0.307], [-4.615, 7.993, 2.2], [-3.077, 5.329, 2.2], [-1.538, 7.993, 2.2], [-1.538, 2.664, 2.2], [0.0, 5.329, 2.2], [0.0, 0.0, 2.2], [1.538, 2.664, 2.2], [0.0, 1.776, 2.831], [-6.153, 7.105, 2.831], [-4.615, 9.77, 2.831], [0.0, 7.105, 2.831], [-3.077, 7.105, 2.831], [1.538, 4.441, 2.831], [-1.538, 4.441, 2.831], [-0.001, 1.782, 4.716], [-6.146, 7.099, 4.715], [-4.61, 9.772, 4.711], [-0.002, 7.098, 4.729], [-3.074, 7.095, 4.722], [1.532, 4.444, 4.723], [-1.544, 4.441, 4.73], [1.543, 0.887, 5.32], [-4.61, 6.204, 5.357], [-3.071, 8.872, 5.328], [-3.082, 3.553, 5.366], [-1.54, 6.213, 5.376], [3.074, 3.559, 5.332], [-0.008, 3.559, 5.355], [-6.151, 8.877, 7.195], [-3.073, 8.866, 7.206], [3.062, 3.561, 7.218], [-4.603, 6.198, 7.252], [-0.013, 3.56, 7.252], [-3.075, 3.553, 7.267], [-1.531, 6.217, 7.282], [-3.081, 10.645, 7.771], [1.526, 2.656, 7.809], [-4.613, 7.976, 7.818], [-1.55, 2.67, 7.877], [-1.537, 8.003, 7.885], [0.007, 5.342, 7.921], [-3.062, 5.316, 7.929], [-3.117, 10.626, 9.633], [1.523, 2.681, 9.7], [-4.615, 7.977, 9.706], [-1.564, 8.072, 9.796], [-1.511, 2.63, 9.799], [-0.003, 5.289, 9.843], [-3.002, 5.361, 9.858], [1.504, 0.866, 10.221], [3.069, 3.516, 10.274], [-3.149, 8.912, 10.381], [0.004, 3.522, 10.388], [-4.565, 6.232, 10.458], [-1.516, 6.297, 10.488], [-3.049, 3.524, 10.572], [-0.13, 7.166, 11.999], [-6.008, 8.914, 12.082], [3.7, 2.738, 12.232], [-3.441, 7.53, 12.322], [-2.419, 3.008, 12.521], [0.33, 3.431, 12.595], [-6.153, 6.757, 12.992], [0.594, 5.779, 14.332], [-3.209, 9.729, 14.634], [-2.032, 4.986, 14.641], [1.839, 1.014, 14.745], [-3.34, 7.426, 15.336], [0.466, 3.448, 15.333], [-0.708, 8.187, 15.214], [3.077, 4.22, 15.136], [-4.988, 7.82, 17.098], [-1.171, 3.858, 17.034], [0.829, 5.747, 17.18], [-3.013, 9.732, 17.323], [1.372, 2.317, 17.727], [-2.499, 6.286, 17.743], [-5.14, 5.531, 17.947], [-1.254, 1.554, 17.898], [-2.162, 8.59, 19.7], [1.712, 4.611, 19.603]]}, "structure_relaxed_in_r2scan": {"lattice_angstrom": [[4.615, 2.664, 0.0], [-7.692, 7.993, 0.0], [-4.099, 1.848, 35.578]], "species": ["Sc", "Sc", "Sc", "Sc", "Si", "Si", "Si", "Si", "Sc", "Sc", "Sc", "Si", "Sc", "Si", "Si", "Si", "Si", "Si", "Si", "Si", "Si", "C", "C", "C", "C", "C", "C", "C", "Si", "Si", "Si", "Si", "Si", "Si", "Si", "C", "C", "C", "C", "C", "C", "C", "Si", "Si", "Si", "Si", "Si", "Si", "Si", "C", "C", "C", "C", "C", "C", "C", "Si", "Si", "Si", "Si", "Si", "Si", "Si", "C", "C", "C", "C", "C", "C", "C", "Si", "Si", "Si", "Si", "Si", "Si", "Si", "C", "C", "C", "C", "C", "C", "C", "Si", "Si", "Si", "Si", "Si", "Si", "Si", "C", "C", "C", "C", "C", "C", "C", "Si", "Si", "Si", "Si", "Si", "Si", "Si", "C", "C", "C", "C", "C", "C", "C", "Si", "Si", "Si", "Si", "Si", "Si", "Si", "C", "C", "C", "C", "C", "C", "C", "Si", "Si", "Si", "Si", "Si", "Si", "Si", "C", "C", "C", "C", "C", "C", "C", "Sc", "Si", "Sc", "Sc", "Si", "Sc", "Si", "Si", "Si", "Sc", "Sc", "Si", "Si", "Sc", "Sc", "Si", "Si", "Sc", "Sc", "Sc", "Sc", "Si", "Si", "Si", "Si"], "cartesian_positions_angstrom": [[3.268, 1.994, -15.816], [-0.596, 5.941, -15.705], [-0.141, 2.517, -15.257], [-3.936, 6.599, -15.26], [-1.937, 8.499, -15.175], [1.829, 4.417, -15.03], [-3.548, 8.917, -13.385], [0.175, 4.768, -13.129], [-6.149, 8.072, -13.204], [-2.462, 3.991, -13.061], [2.714, 3.299, -12.659], [0.09, 2.38, -12.668], [-1.144, 7.449, -12.828], [-3.715, 6.633, -12.593], [-1.52, 4.446, -10.427], [-4.634, 9.649, -10.455], [1.507, 4.488, -10.398], [0.017, 1.79, -10.398], [-6.147, 7.001, -10.454], [0.026, 7.121, -10.379], [-3.116, 7.043, -10.322], [3.059, 3.514, -9.893], [-1.531, 6.202, -9.749], [-3.066, 3.555, -9.74], [-6.182, 8.817, -9.789], [0.005, 3.562, -9.748], [-3.095, 8.832, -9.767], [-4.632, 6.188, -9.658], [3.06, 3.522, -7.921], [-3.078, 3.544, -7.857], [-0.004, 3.549, -7.87], [-1.541, 6.204, -7.858], [-6.167, 8.844, -7.89], [-3.093, 8.854, -7.874], [-4.631, 6.194, -7.817], [-1.54, 2.635, -7.271], [-0.002, 5.318, -7.237], [1.533, 2.64, -7.276], [4.594, 2.645, -7.272], [-3.076, 5.312, -7.224], [-1.559, 7.975, -7.222], [-4.632, 7.98, -7.232], [-4.624, 7.988, -5.345], [-3.077, 5.318, -5.339], [-1.55, 7.982, -5.339], [-1.54, 2.647, -5.362], [-0.004, 5.321, -5.346], [-0.011, -0.01, -5.362], [1.537, 2.652, -5.365], [1.528, 0.881, -4.726], [-4.62, 6.209, -4.717], [-3.085, 8.877, -4.718], [-3.076, 3.54, -4.72], [-1.54, 6.208, -4.711], [3.071, 3.542, -4.727], [-0.003, 3.54, -4.73], [1.538, 0.888, -2.831], [-4.615, 6.217, -2.831], [-3.077, 8.882, -2.831], [-3.077, 3.553, -2.831], [-1.538, 6.217, -2.831], [3.077, 3.553, -2.831], [0.0, 3.553, -2.831], [0.0, 1.776, -2.204], [-6.153, 7.105, -2.204], [-4.615, 9.77, -2.204], [0.0, 7.105, -2.204], [-3.077, 7.105, -2.204], [1.538, 4.441, -2.204], [-1.538, 4.441, -2.204], [0.0, 1.776, -0.317], [-6.153, 7.105, -0.317], [-4.615, 9.77, -0.317], [0.0, 7.105, -0.317], [-3.077, 7.105, -0.317], [1.538, 4.441, -0.317], [-1.538, 4.441, -0.317], [-4.615, 7.993, 0.307], [-3.077, 5.329, 0.307], [-1.538, 7.993, 0.307], [-1.538, 2.664, 0.307], [0.0, 5.329, 0.307], [0.0, 0.0, 0.307], [1.538, 2.664, 0.307], [-4.615, 7.993, 2.2], [-3.077, 5.329, 2.2], [-1.538, 7.993, 2.2], [-1.538, 2.664, 2.2], [0.0, 5.329, 2.2], [0.0, 0.0, 2.2], [1.538, 2.664, 2.2], [0.0, 1.776, 2.831], [-6.153, 7.105, 2.831], [-4.615, 9.77, 2.831], [0.0, 7.105, 2.831], [-3.077, 7.105, 2.831], [1.538, 4.441, 2.831], [-1.538, 4.441, 2.831], [-0.006, 1.781, 4.718], [-6.151, 7.1, 4.716], [-4.616, 9.771, 4.713], [-0.005, 7.098, 4.728], [-3.078, 7.096, 4.722], [1.529, 4.444, 4.724], [-1.548, 4.44, 4.73], [1.537, 0.886, 5.32], [-4.614, 6.204, 5.353], [-3.076, 8.873, 5.328], [-3.086, 3.553, 5.365], [-1.544, 6.213, 5.372], [3.069, 3.558, 5.333], [-0.012, 3.56, 5.353], [-6.162, 8.877, 7.195], [-3.083, 8.869, 7.207], [3.051, 3.559, 7.219], [-4.611, 6.202, 7.247], [-0.022, 3.555, 7.252], [-3.08, 3.55, 7.268], [-1.536, 6.216, 7.28], [-3.091, 10.646, 7.778], [1.516, 2.653, 7.808], [-4.622, 7.978, 7.816], [-1.56, 2.665, 7.882], [-1.543, 8.005, 7.877], [0.0, 5.341, 7.919], [-3.07, 5.317, 7.921], [-3.134, 10.629, 9.636], [1.511, 2.674, 9.698], [-4.631, 7.988, 9.7], [-1.577, 8.065, 9.783], [-1.527, 2.625, 9.807], [-0.015, 5.283, 9.845], [-3.022, 5.366, 9.846], [1.49, 0.86, 10.231], [3.044, 3.509, 10.289], [-3.159, 8.908, 10.37], [-0.008, 3.52, 10.383], [-4.582, 6.239, 10.449], [-1.539, 6.298, 10.488], [-3.06, 3.53, 10.578], [-0.13, 7.162, 11.959], [-5.946, 8.96, 12.087], [3.782, 2.776, 12.241], [-3.402, 7.545, 12.312], [-2.319, 3.164, 12.534], [0.438, 3.486, 12.583], [-6.11, 6.762, 12.984], [0.651, 5.862, 14.306], [-3.164, 9.761, 14.641], [-1.949, 5.02, 14.639], [1.91, 1.027, 14.706], [-3.295, 7.432, 15.324], [0.536, 3.459, 15.29], [-0.673, 8.225, 15.231], [3.124, 4.294, 15.1], [-4.945, 7.843, 17.108], [-1.098, 3.902, 17.017], [0.911, 5.765, 17.132], [-2.951, 9.705, 17.335], [1.419, 2.377, 17.691], [-2.444, 6.332, 17.754], [-5.072, 5.533, 17.956], [-1.195, 1.571, 17.859], [-2.096, 8.59, 19.729], [1.773, 4.649, 19.582]]}}, {"contact_face": "(001)", "contact_strains_percent": [4.9, -1.0], "area_angstrom2": 41.0, "formula": "C45Sc17Si61", "electron_barrier_eV": 0.97, "hole_barrier_eV": 1.94, "interface_energy_J_per_m2": 2.02, "rough_electron_barrier_at_the_opposite_face_eV": 1.35, "k_mesh": [6, 4, 1], "largest_force_eV_per_angstrom": 0.057, "relaxation_settled": true, "thickest_mixed_layer_angstrom": 0.0, "contact_atoms": 32, "contact_atoms_over_3.6_angstrom_from_the_semiconductors": 23, "structure_from_the_learned_potential": {"lattice_angstrom": [[4.615, 2.664, 0.0], [-6.153, 5.329, 0.0], [3.101, -1.845, 38.192]], "species": ["Sc", "Si", "Sc", "Si", "Sc", "Sc", "Si", "Si", "Si", "Si", "Si", "Si", "Si", "Si", "C", "C", "C", "C", "C", "Si", "Si", "Si", "Si", "Si", "C", "C", "C", "C", "C", "Si", "Si", "Si", "Si", "Si", "C", "C", "C", "C", "C", "Si", "Si", "Si", "Si", "Si", "C", "C", "C", "C", "C", "Si", "Si", "Si", "Si", "Si", "C", "C", "C", "C", "C", "Si", "Si", "Si", "Si", "Si", "C", "C", "C", "C", "C", "Si", "Si", "Si", "Si", "Si", "C", "C", "C", "C", "C", "Si", "Si", "Si", "Si", "Si", "C", "C", "C", "C", "C", "Si", "Si", "Si", "Si", "Si", "C", "C", "C", "C", "C", "Sc", "Sc", "Si", "Sc", "Si", "Sc", "Si", "Sc", "Si", "Si", "Sc", "Sc", "Sc", "Sc", "Si", "Si", "Si", "Si", "Sc", "Sc", "Sc", "Sc", "Si", "Si"], "cartesian_positions_angstrom": [[0.061, 6.581, -15.098], [-2.91, 6.204, -14.942], [3.111, 3.928, -14.898], [0.237, 3.465, -14.838], [-1.778, 4.373, -13.232], [1.266, 1.497, -13.061], [-2.221, 7.455, -12.898], [1.293, 4.633, -12.888], [-0.009, 6.659, -12.511], [0.001, 1.808, -10.494], [-3.028, 7.116, -10.415], [-1.555, 4.439, -10.415], [1.51, 4.448, -10.406], [-4.602, 4.406, -10.275], [1.555, 0.9, -9.823], [3.081, 3.57, -9.827], [-0.005, 3.557, -9.766], [-1.551, 6.214, -9.713], [-3.068, 3.532, -9.706], [3.08, 3.56, -7.902], [1.544, 0.901, -7.89], [-0.002, 3.556, -7.881], [-1.549, 6.216, -7.844], [-3.074, 3.541, -7.838], [1.546, 2.67, -7.268], [0.003, 0.013, -7.267], [-1.53, 2.658, -7.246], [-3.087, 5.329, -7.24], [-0.006, 5.324, -7.235], [-3.081, 5.331, -5.346], [-1.533, 2.661, -5.35], [-0.001, 5.326, -5.345], [0.001, 0.007, -5.358], [1.542, 2.667, -5.36], [1.537, 0.892, -4.722], [-3.075, 3.552, -4.72], [-1.54, 6.222, -4.723], [3.077, 3.551, -4.722], [0.003, 3.55, -4.72], [1.538, 0.888, -2.831], [-3.077, 3.553, -2.831], [-1.538, 6.217, -2.831], [3.077, 3.553, -2.831], [0.0, 3.553, -2.831], [0.0, 1.776, -2.204], [-4.615, 4.441, -2.204], [-3.077, 7.105, -2.204], [1.538, 4.441, -2.204], [-1.538, 4.441, -2.204], [0.0, 1.776, -0.317], [-4.615, 4.441, -0.317], [-3.077, 7.105, -0.317], [1.538, 4.441, -0.317], [-1.538, 4.441, -0.317], [-3.077, 5.329, 0.307], [-1.538, 2.664, 0.307], [0.0, 5.329, 0.307], [0.0, 0.0, 0.307], [1.538, 2.664, 0.307], [-3.077, 5.329, 2.2], [-1.538, 2.664, 2.2], [0.0, 5.329, 2.2], [0.0, 0.0, 2.2], [1.538, 2.664, 2.2], [0.0, 1.776, 2.831], [-4.615, 4.441, 2.831], [-3.077, 7.105, 2.831], [1.538, 4.441, 2.831], [-1.538, 4.441, 2.831], [0.001, 1.773, 4.72], [-4.615, 4.44, 4.718], [-3.075, 7.103, 4.717], [1.538, 4.439, 4.717], [-1.539, 4.44, 4.718], [1.542, 0.887, 5.351], [-3.079, 3.55, 5.347], [-1.537, 6.216, 5.349], [3.074, 3.549, 5.349], [-0.0, 3.55, 5.347], [-0.002, 3.554, 7.228], [-3.083, 3.549, 7.229], [3.074, 3.545, 7.232], [-1.534, 6.217, 7.234], [-4.608, 6.213, 7.236], [0.004, 0.005, 7.849], [-1.541, 2.659, 7.845], [-3.065, 5.322, 7.861], [-0.005, 5.326, 7.867], [1.53, 2.659, 7.87], [-1.581, 2.651, 9.718], [0.041, 0.056, 9.739], [-3.011, 5.275, 9.758], [1.496, 2.666, 9.763], [-0.02, 5.317, 9.774], [3.065, 3.55, 10.405], [-4.56, 6.183, 10.418], [-1.517, 6.278, 10.42], [-3.081, 3.508, 10.43], [-0.057, 3.533, 10.425], [3.038, 1.792, 11.813], [-4.537, 4.244, 12.135], [0.237, 3.959, 12.368], [-1.76, 2.237, 12.372], [4.219, 2.79, 14.054], [-1.72, 5.058, 14.291], [1.148, 5.573, 14.332], [1.287, 2.454, 14.391], [-2.846, 6.959, 16.009], [0.181, 4.268, 16.092], [-4.599, 4.733, 16.035], [-1.498, 2.008, 16.062], [1.368, 2.482, 17.869], [-1.733, 5.154, 17.861], [4.277, 2.9, 17.865], [1.186, 5.573, 17.864], [-2.862, 6.95, 19.668], [0.2, 4.299, 19.67], [-4.562, 4.718, 19.651], [-1.492, 2.043, 19.672], [1.376, 2.487, 21.488], [-1.73, 5.164, 21.473], [4.31, 2.884, 21.465], [1.176, 5.615, 21.459]]}, "structure_relaxed_in_r2scan": {"lattice_angstrom": [[4.615, 2.664, 0.0], [-6.153, 5.329, 0.0], [3.133, -1.861, 38.213]], "species": ["Sc", "Si", "Sc", "Si", "Sc", "Sc", "Si", "Si", "Si", "Si", "Si", "Si", "Si", "Si", "C", "C", "C", "C", "C", "Si", "Si", "Si", "Si", "Si", "C", "C", "C", "C", "C", "Si", "Si", "Si", "Si", "Si", "C", "C", "C", "C", "C", "Si", "Si", "Si", "Si", "Si", "C", "C", "C", "C", "C", "Si", "Si", "Si", "Si", "Si", "C", "C", "C", "C", "C", "Si", "Si", "Si", "Si", "Si", "C", "C", "C", "C", "C", "Si", "Si", "Si", "Si", "Si", "C", "C", "C", "C", "C", "Si", "Si", "Si", "Si", "Si", "C", "C", "C", "C", "C", "Si", "Si", "Si", "Si", "Si", "C", "C", "C", "C", "C", "Sc", "Sc", "Si", "Sc", "Si", "Sc", "Si", "Sc", "Si", "Si", "Sc", "Sc", "Sc", "Sc", "Si", "Si", "Si", "Si", "Sc", "Sc", "Sc", "Sc", "Si", "Si"], "cartesian_positions_angstrom": [[-0.008, 6.58, -15.085], [-2.951, 6.202, -14.924], [3.081, 3.919, -14.889], [0.187, 3.446, -14.811], [-1.817, 4.376, -13.212], [1.225, 1.494, -13.034], [-2.204, 7.408, -12.918], [1.295, 4.619, -12.88], [0.006, 6.627, -12.499], [0.012, 1.821, -10.508], [-3.029, 7.11, -10.397], [-1.55, 4.444, -10.447], [1.505, 4.444, -10.391], [-4.598, 4.408, -10.257], [1.562, 0.895, -9.804], [3.083, 3.568, -9.838], [-0.006, 3.563, -9.755], [-1.547, 6.218, -9.711], [-3.06, 3.531, -9.702], [3.083, 3.562, -7.906], [1.548, 0.899, -7.882], [-0.0, 3.558, -7.88], [-1.545, 6.214, -7.844], [-3.069, 3.542, -7.839], [1.549, 2.672, -7.261], [0.003, 0.013, -7.261], [-1.528, 2.658, -7.241], [-3.082, 5.328, -7.231], [-0.002, 5.327, -7.226], [-3.079, 5.329, -5.344], [-1.532, 2.661, -5.35], [-0.002, 5.327, -5.344], [0.001, 0.008, -5.357], [1.544, 2.667, -5.36], [1.538, 0.892, -4.719], [-3.074, 3.551, -4.716], [-1.539, 6.223, -4.718], [3.078, 3.552, -4.718], [0.004, 3.55, -4.717], [1.538, 0.888, -2.831], [-3.077, 3.553, -2.831], [-1.538, 6.217, -2.831], [3.077, 3.553, -2.831], [0.0, 3.553, -2.831], [0.0, 1.776, -2.204], [-4.615, 4.441, -2.204], [-3.077, 7.105, -2.204], [1.538, 4.441, -2.204], [-1.538, 4.441, -2.204], [0.0, 1.776, -0.317], [-4.615, 4.441, -0.317], [-3.077, 7.105, -0.317], [1.538, 4.441, -0.317], [-1.538, 4.441, -0.317], [-3.077, 5.329, 0.307], [-1.538, 2.664, 0.307], [0.0, 5.329, 0.307], [0.0, 0.0, 0.307], [1.538, 2.664, 0.307], [-3.077, 5.329, 2.2], [-1.538, 2.664, 2.2], [0.0, 5.329, 2.2], [0.0, 0.0, 2.2], [1.538, 2.664, 2.2], [0.0, 1.776, 2.831], [-4.615, 4.441, 2.831], [-3.077, 7.105, 2.831], [1.538, 4.441, 2.831], [-1.538, 4.441, 2.831], [0.001, 1.774, 4.719], [-4.615, 4.44, 4.716], [-3.076, 7.104, 4.716], [1.538, 4.439, 4.716], [-1.539, 4.44, 4.717], [1.541, 0.887, 5.348], [-3.078, 3.55, 5.346], [-1.537, 6.217, 5.346], [3.075, 3.55, 5.347], [0.0, 3.552, 5.346], [-0.002, 3.553, 7.231], [-3.082, 3.55, 7.231], [3.076, 3.546, 7.233], [-1.534, 6.216, 7.233], [-4.609, 6.214, 7.235], [0.004, 0.004, 7.849], [-1.541, 2.66, 7.846], [-3.064, 5.324, 7.857], [-0.004, 5.326, 7.866], [1.532, 2.658, 7.865], [-1.576, 2.655, 9.722], [0.034, 0.04, 9.739], [-3.026, 5.28, 9.754], [1.495, 2.663, 9.762], [-0.018, 5.314, 9.773], [3.066, 3.544, 10.398], [-4.569, 6.176, 10.414], [-1.529, 6.266, 10.427], [-3.083, 3.516, 10.428], [-0.047, 3.536, 10.419], [3.021, 1.798, 11.804], [-4.542, 4.226, 12.136], [0.234, 3.955, 12.374], [-1.743, 2.234, 12.371], [4.192, 2.783, 14.068], [-1.7, 5.069, 14.288], [1.17, 5.619, 14.317], [1.272, 2.449, 14.389], [-2.856, 6.972, 16.021], [0.181, 4.267, 16.075], [-4.618, 4.724, 16.017], [-1.503, 2.016, 16.069], [1.381, 2.503, 17.87], [-1.723, 5.182, 17.861], [4.278, 2.918, 17.874], [1.198, 5.584, 17.886], [-2.876, 6.952, 19.682], [0.191, 4.295, 19.685], [-4.58, 4.698, 19.666], [-1.512, 2.019, 19.697], [1.386, 2.504, 21.52], [-1.713, 5.193, 21.499], [4.318, 2.901, 21.506], [1.178, 5.625, 21.483]]}}], "notes_on_the_results": {"notes": ["the search could add or remove atoms at the chemical potentials given, as if from a reservoir, and the interface energy includes what that gained; had the two crystals been their only source, with pure elements left over, the same cells would give 2.04 J/m², or less if those elements reacted in turn"]}, "run_times": ["structure search with the learned potential PET-MAD, 4 runs (123 to 170 atoms): 718 to 945 s each on 16 vCPUs (AMD EPYC, Intel Xeon).", "r²SCAN relaxation in our DFT code, 4 runs (123 to 170 atoms): 112 to 249 s each on 16 vCPUs (AMD EPYC, Intel Xeon).", "r²SCAN single point in our DFT code (170 atoms): 490 s on 16 vCPUs (Intel Xeon).", "r²SCAN single point in our DFT code, 3 runs (123 to 166 atoms): 113 to 139 s each on 16 vCPUs (AMD EPYC, Intel Xeon)."]}